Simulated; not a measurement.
{"formula": "TiIrZn2", "space_group": "Pmmn", "property": "electric field gradients and quadrupole couplings", "method": {"name": "r²SCAN", "program": "dft", "known_error": "These runs use's own PAW data, which differ from the ground state's."}, "notes": ["The gradients are for atoms at rest. Vzz is the tensor's principal value of largest size. A coupling is the size of eQVzz/h, for the isotope's tabulated quadrupole moment Q (Stone, IAEA, INDC(NDS)-0833, 2021).", "Spin–orbit coupling is left out, which can move the gradients at and beside Ir. In our tests it moved some heavy elements' by next to nothing, and Bi's in Bi₂Se₃ by over half."], "caution": "Some of these results are doubtful; see the notes after them.", "values": {"sites": {"Ti": {"Vzz_1e21_V_per_m2": 4.19, "asymmetry": 0.1, "isotope": "49Ti", "quadrupole_coupling_size_MHz": 25.0, "highest_NQR_line_MHz": 5.36}, "Ir": {"Vzz_1e21_V_per_m2": -5.21, "asymmetry": 0.61, "Vzz_axis": "along b (towards a neighbouring Ti)", "isotope": "191Ir", "quadrupole_coupling_size_MHz": 103, "highest_NQR_line_MHz": 54.4}, "Zn": {"Vzz_1e21_V_per_m2": -3.11, "asymmetry": 0.5, "isotope": "67Zn", "quadrupole_coupling_size_MHz": 9.16, "highest_NQR_line_MHz": 2.63}}}, "structure": {"origin_choice": 2, "cell": {"a": 4.393, "b": 5.498, "c": 4.715}, "sites": [["Ti", "2a", 0.25, 0.25, 0.1269], ["Ir", "2b", 0.25, 0.75, 0.1664], ["Zn", "4e", 0.25, 0.5072, 0.6528]], "relaxed_in": "r²SCAN", "starting_structure": "a calculated one from the Alexandria database"}, "ground_state": {"method": "r²SCAN", "program": "dft", "energy_above_hull_meV_per_atom": 5, "magnetic_order": "none"}, "notes_on_the_results": {"notes": ["By Löwdin's projections in the DFT code, Ir's d orbitals hold 8.27 electrons, and dxy + dx²−y² − (dxz + dyz)/2 − dz² is −0.01, with z along the axis of Vzz. These counts move charge from anions to cations, so they compare only between sites with like neighbours, and to about 0.03 electron. A positive imbalance makes Vzz more positive, but uneven p orbitals, which aren't counted, often outweigh it.", "The gradient at Ir is less sure than the known error says.", "At Ti and Zn, a coarser mesh of k-points may change the gradient by up to a quarter, or by 0.04 × 10²¹ V/m² where it is small."]}, "run_times": {"this_property": ["r²SCAN single point with electric field gradients (8 atoms, 3,432 k-points): 58 s on 4 vCPUs (Intel Xeon).", "r²SCAN single point with electric field gradients on a coarser k-mesh as a check (8 atoms, 1,600 k-points): 35 s on 4 vCPUs (Intel Xeon).", "r²SCAN single point (8 atoms, 784 k-points): 32 s on 4 vCPUs (AMD EPYC).", "Together these used 8.3 vCPU-minutes."]}}